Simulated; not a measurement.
{"formula": "SnO2", "crystal": "SnO2", "space_group": "P4_2/mnm", "property": "how much a point defect lowers the lattice thermal conductivity", "of": {"defect": "Mg on Sn's site", "site": "2a (0, 0, 0)", "charge": -2, "unpaired_electrons": 0, "guest's_distance_from_that_site_in_r²SCAN_Å": 0.0, "masses_amu": {"Mg": 24.3, "Sn": 118.7}, "1e20_per_cm3_as_percent_of_the_atoms": 0.12}, "series": ["Defects on Sn's site in SnO2, at a charge of −2, as scatterers of heat", "Mg on Sn's site in SnO2, at each charge, as a scatterer of heat", "Mg on Sn's site in different crystals, at a charge of −2, as a scatterer of heat"], "method": {"programs": "VASP 6.6.1 for the forces, phono3py 4.13 for three-phonon scattering and the Boltzmann equation, FourPhonon 1.3 for four-phonon scattering, and our own scripts for the sum over the three lowest branches, isotope scattering (by Tamura's formula), relaxations, force constants and T-matrix", "steps": ["The defect's spin and starting structure were taken from a separate search of ours in VASP, among several structures. By that search's energies in r²SCAN, set against HSE06's band edges, this is its stable charge for Fermi levels from 1.57 to 2.85 eV above the valence-band top, in a gap of 2.85 eV.", "It was relaxed in r²SCAN in supercells of 72 and 192 sites, and from r²SCAN's structure in HSE06 and in PBEsol in 72, each at that method's own lattice constants, in a uniform background charge. Its distances and stretching constants are given for the large supercell in r²SCAN, and for the small one in the other two.", "In each of those, force constants were calculated for the guest and its first neighbours, and for any far-moved or spin-bearing atoms and their neighbours, by moves of ±0.02 Å, with symmetry used for equivalent atoms. In r²SCAN's small supercell that was done for the nearest 9 atoms, out to about the second neighbours, and every method takes the outer ones' part from there. HSE06 and PBEsol take the change from the small supercell to the large one from r²SCAN. Further out, to about 9 Å, the change in the force constants comes from the defect's strain and the pure crystal's third-order constants.", "Each phonon's rate of scattering is the T-matrix's, which holds to all orders for one defect in an endless crystal (after Mingo and others, 2010). It's averaged over the defect's orientations, multiplied by the concentration, and added to the phonon's other rates. A rate that is given for a frequency is a weighted mean over the phonons within about 12% of it, each scaled to it as the fourth power (or within about 20% and as the square, for the pure crystal's). So near a sharp resonance it can be far from the rate at that very frequency. Mass and bonds interfere, so their separate parts don't add up to the whole. A resonance here is a frequency at which one scattering channel's phase shift rises through an odd multiple of π/2, where that channel scatters as strongly as it can. It may be sharp or very broad, and is counted only if the shift goes on by at least 0.1π before it falls back. The shifts are found with the crystal's spectrum smoothed over about 0.2% of its highest frequency, so a resonance that needs a sharper feature of that spectrum, such as a flat band's edge, isn't counted. In 200 tests on coarser grids of frequencies and wavevectors, 96% gave the same result within 3%. In the others the lowest resonance moved by up to 60%, or was found on only one grid.", "The pure crystal was relaxed in each method, at 0 K and with no thermal expansion. HSE06's was relaxed in r²SCAN with the hybrid's change in the forces and stress added, as found in a supercell of 72 atoms.", "Its harmonic force constants come from moving each atom by ±0.02 Å, in r²SCAN in a supercell of 192 atoms. HSE06's and PBEsol's are those, plus the method's own difference from r²SCAN in 72 atoms. Each supercell has one k-point, away from Γ, and a cutoff of 420 eV. The dipoles' long-range part has VASP's Born charges in PBEsol, and the electronic permittivity in r²SCAN from our DFT code. It's multiplied by 1.06 in HSE06 and 0.89 in PBEsol, as fitted to their distant force constants.", "Its third- and fourth-order constants were fitted to the forces in small, randomly shaken supercells, in r²SCAN and in PBEsol. HSE06 has no fit of its own. It takes r²SCAN's, with the third order multiplied by 1.00, the ratio of the two methods' cubic forces in one shaken supercell.", "The conductivity is the lattice's alone, with three-phonon, four-phonon and natural isotope scattering, and is a mean over directions unless one is named. Relaxation times were summed over a mesh of 7,225 wavevectors, except in the three lowest branches, which our own script summed over 6,000 distinct ones that crowd towards Γ. There the three- and four-phonon rates are interpolated, with the three-phonon ones near Γ calculated on meshes two and four times as fine. For longer waves than were calculated, both are taken to fall as the square of the frequency. What the full solution of the Boltzmann equation adds to the relaxation times' result was taken from a mesh of 1,053 wavevectors, and the tunnelling between branches was added."], "known_error": "This method missed our pass mark against measurements at 300 K. For 11 impurities that give few free carriers, r²SCAN's added thermal resistivity is typically off by a factor of 1.6, either way, where the mark was 1.5. The worst three are off by 2.5 to 3, and the conductivity itself typically by 22%. Of 21 pairs of their samples that differ clearly, 15 are in the right order. A twelfth impurity gave no result. No oxide is in that check. It's much worse for dopants that give free carriers. For five in Si, 3C-SiC and GaN, the measured added resistivity is typically four times r²SCAN's, and can be far more, probably because the carriers' own scattering is left out. So these values aren't those of a crystal with that many free carriers. The change in the force constants is cut off beyond the nearest atoms, in every method alike. Against r²SCAN's own forces for a frozen sound wave, on ten dopants, that put the bonds' part of the scattering off by about 10% in the middle of the acoustic band, and by a typical factor of 1.5 (2.7 at worst) at the lowest frequencies tested, either way. Against published calculations of 12 defects, r²SCAN's added resistivity is within 40% for nine. For three shallow dopants it's about two to four times smaller than theirs, which we haven't explained."}, "results": {"r²SCAN": {"mean_conductivity_at_300_K_without_free_carriers_W_per_m_K": {"pure": 47.4, "1e17 per cm³": 47.4, "1e18 per cm³": 47.3, "1e19 per cm³": 46.0, "1e20 per cm³": 37.7, "1e21 per cm³": 19.4}, "defects_per_cm3_that_lower_it_by": {"a tenth": 3.9e+19, "half": 5.8e+20}, "with_1e20_defects_per_cm3": {"fall_at_300_K_percent": 20, "added_thermal_resistivity_at_300_K_m_K_per_kW": 5.4, "conductivity_at_300_K_with_part_of_the_scattering_W_per_m_K": {"the change of mass alone": 40.8, "the change of the bonds alone": 37.5}, "other_conductivities_W_per_m_K": {"across c, at 300 K": {"pure": 41.5, "with_defects": 34.0}, "along c, at 300 K": {"pure": 59.2, "with_defects": 45.2}, "at 200 K": {"pure": 80.8, "with_defects": 57.4}, "at 400 K": {"pure": 33.2, "with_defects": 28.0}, "at 600 K": {"pure": 20.8, "with_defects": 18.6}, "with boundaries that limit free paths to 20 nm, at 300 K": {"pure": 12.1, "with_defects": 10.4}, "with boundaries that limit free paths to 100 nm, at 300 K": {"pure": 23.9, "with_defects": 18.8}, "with boundaries that limit free paths to 1000 nm, at 300 K": {"pure": 37.8, "with_defects": 29.1}}, "below_which_half_of_the_heat_is_carried_by_relaxation_times_at_300_K": {"frequency_THz": {"pure": 3.1}, "free_path_nm": {"pure": 80}}, "mean_scattering_rates_of_phonons_at_300_K_per_ns": {"1.5 THz": {"by_the_defects": 0.89, "by_their_mass_alone": 0.45, "by_their_bonds_alone": 0.44, "in_the_pure_crystal": 15}, "2 THz": {"by_the_defects": 2.7, "by_their_mass_alone": 1.4, "by_their_bonds_alone": 1.6, "in_the_pure_crystal": 26}, "3 THz": {"by_the_defects": 20, "by_their_mass_alone": 7.8, "by_their_bonds_alone": 22, "in_the_pure_crystal": 52}, "4 THz": {"by_the_defects": 50, "by_their_mass_alone": 28, "by_their_bonds_alone": 53, "in_the_pure_crystal": 90}, "6 THz": {"by_the_defects": 89, "by_their_mass_alone": 60, "by_their_bonds_alone": 74, "in_the_pure_crystal": 170}, "8 THz": {"by_the_defects": 78, "by_their_mass_alone": 39, "by_their_bonds_alone": 75, "in_the_pure_crystal": 230}}}, "lowest_resonance": {"frequency_THz": 4.7}, "the_guest's_neighbours": [{"to": "2 O", "distance_Å": 2.08, "stretching_constant_eV_per_Å2": 2.3}, {"to": "4 O", "distance_Å": 2.09, "stretching_constant_eV_per_Å2": 2.0}], "Sn's_neighbours_in_the_pure_crystal": [{"to": "6 O", "distance_Å": 2.07, "stretching_constant_eV_per_Å2": 7.8}], "principal_stiffnesses_against_moving_that_atom_alone_eV_per_Å2": {"Mg": [8.0, 9.3, 12.9], "Sn in the pure crystal": [20.3, 25.1, 33.6]}}, "HSE06": {"mean_conductivity_at_300_K_without_free_carriers_W_per_m_K": {"pure": 47.9, "1e17 per cm³": 47.9, "1e18 per cm³": 47.8, "1e19 per cm³": 46.5, "1e20 per cm³": 38.2, "1e21 per cm³": 19.5}, "defects_per_cm3_that_lower_it_by": {"a tenth": 4e+19, "half": 5.8e+20}, "with_1e20_defects_per_cm3": {"fall_at_300_K_percent": 20, "added_thermal_resistivity_at_300_K_m_K_per_kW": 5.3, "conductivity_at_300_K_with_part_of_the_scattering_W_per_m_K": {"the change of mass alone": 41.5, "the change of the bonds alone": 37.7}, "other_conductivities_W_per_m_K": {"across c, at 300 K": {"pure": 41.7, "with_defects": 34.2}, "along c, at 300 K": {"pure": 60.4, "with_defects": 46.3}, "at 200 K": {"pure": 82.1, "with_defects": 58.4}, "at 400 K": {"pure": 33.6, "with_defects": 28.5}, "at 600 K": {"pure": 21.0, "with_defects": 18.9}, "with boundaries that limit free paths to 20 nm, at 300 K": {"pure": 12.4, "with_defects": 10.6}, "with boundaries that limit free paths to 100 nm, at 300 K": {"pure": 24.1, "with_defects": 19.1}, "with boundaries that limit free paths to 1000 nm, at 300 K": {"pure": 38.1, "with_defects": 29.5}}, "below_which_half_of_the_heat_is_carried_by_relaxation_times_at_300_K": {"frequency_THz": {"pure": 3.1}, "free_path_nm": {"pure": 83}}, "mean_scattering_rates_of_phonons_at_300_K_per_ns": {"1.5 THz": {"by_the_defects": 0.91, "by_their_mass_alone": 0.44, "by_their_bonds_alone": 0.48, "in_the_pure_crystal": 14}, "2 THz": {"by_the_defects": 2.8, "by_their_mass_alone": 1.4, "by_their_bonds_alone": 1.7, "in_the_pure_crystal": 25}, "3 THz": {"by_the_defects": 18, "by_their_mass_alone": 7.7, "by_their_bonds_alone": 23, "in_the_pure_crystal": 51}, "4 THz": {"by_the_defects": 51, "by_their_mass_alone": 27, "by_their_bonds_alone": 58, "in_the_pure_crystal": 90}, "6 THz": {"by_the_defects": 92, "by_their_mass_alone": 60, "by_their_bonds_alone": 77, "in_the_pure_crystal": 170}, "8 THz": {"by_the_defects": 79, "by_their_mass_alone": 33, "by_their_bonds_alone": 79, "in_the_pure_crystal": 220}}}, "lowest_resonance": {"frequency_THz": 4.7}, "the_guest's_neighbours": [{"to": "2 O", "distance_Å": 2.08, "stretching_constant_eV_per_Å2": 2.1}, {"to": "4 O", "distance_Å": 2.1, "stretching_constant_eV_per_Å2": 1.7}], "Sn's_neighbours_in_the_pure_crystal": [{"to": "6 O", "distance_Å": 2.06, "stretching_constant_eV_per_Å2": 7.6}], "principal_stiffnesses_against_moving_that_atom_alone_eV_per_Å2": {"Mg": [7.8, 8.9, 12.8], "Sn in the pure crystal": [20.4, 24.5, 33.9]}}, "PBEsol": {"mean_conductivity_at_300_K_without_free_carriers_W_per_m_K": {"pure": 38.6, "1e17 per cm³": 38.6, "1e18 per cm³": 38.5, "1e19 per cm³": 37.5, "1e20 per cm³": 31.1, "1e21 per cm³": 16.4}, "defects_per_cm3_that_lower_it_by": {"a tenth": 4.1e+19, "half": 6.3e+20}, "with_1e20_defects_per_cm3": {"fall_at_300_K_percent": 20, "added_thermal_resistivity_at_300_K_m_K_per_kW": 6.3, "conductivity_at_300_K_with_part_of_the_scattering_W_per_m_K": {"the change of mass alone": 33.6, "the change of the bonds alone": 31.2}, "other_conductivities_W_per_m_K": {"across c, at 300 K": {"pure": 33.7, "with_defects": 28.0}, "along c, at 300 K": {"pure": 48.3, "with_defects": 37.2}, "at 200 K": {"pure": 65.4, "with_defects": 47.2}, "at 400 K": {"pure": 27.1, "with_defects": 23.1}, "at 600 K": {"pure": 16.9, "with_defects": 15.2}, "with boundaries that limit free paths to 20 nm, at 300 K": {"pure": 10.9, "with_defects": 9.35}, "with boundaries that limit free paths to 100 nm, at 300 K": {"pure": 20.7, "with_defects": 16.4}, "with boundaries that limit free paths to 1000 nm, at 300 K": {"pure": 31.4, "with_defects": 24.5}}, "below_which_half_of_the_heat_is_carried_by_relaxation_times_at_300_K": {"frequency_THz": {"pure": 3.0}, "free_path_nm": {"pure": 68}}, "mean_scattering_rates_of_phonons_at_300_K_per_ns": {"1.5 THz": {"by_the_defects": 1.0, "by_their_mass_alone": 0.53, "by_their_bonds_alone": 0.52, "in_the_pure_crystal": 19}, "2 THz": {"by_the_defects": 3.3, "by_their_mass_alone": 1.7, "by_their_bonds_alone": 2.0, "in_the_pure_crystal": 33}, "3 THz": {"by_the_defects": 33, "by_their_mass_alone": 11, "by_their_bonds_alone": 34, "in_the_pure_crystal": 65}, "4 THz": {"by_the_defects": 47, "by_their_mass_alone": 36, "by_their_bonds_alone": 47, "in_the_pure_crystal": 110}, "6 THz": {"by_the_defects": 71, "by_their_mass_alone": 49, "by_their_bonds_alone": 75, "in_the_pure_crystal": 170}, "8 THz": {"by_the_defects": 84, "by_their_mass_alone": 63, "by_their_bonds_alone": 73, "in_the_pure_crystal": 310}}}, "lowest_resonance": {"frequency_THz": 4.4}, "the_guest's_neighbours": [{"to": "2 O", "distance_Å": 2.08, "stretching_constant_eV_per_Å2": 2.4}, {"to": "4 O", "distance_Å": 2.09, "stretching_constant_eV_per_Å2": 2.1}], "Sn's_neighbours_in_the_pure_crystal": [{"to": "6 O", "distance_Å": 2.07, "stretching_constant_eV_per_Å2": 7.3}], "principal_stiffnesses_against_moving_that_atom_alone_eV_per_Å2": {"Mg": [7.5, 8.7, 12.5], "Sn in the pure crystal": [18.6, 22.7, 31.2]}}}, "agreement": "At 300 K, 1e20 of these defects per cm³ lower the mean conductivity by 20% in r²SCAN, 20% in HSE06 and 20% in PBEsol. So the methods agree closely on the added resistivity, whose largest value is 1.19 times the smallest. Beside that of the Sn that it replaces, the guest's mean stiffness is 62% lower in r²SCAN, 63% lower in HSE06 and 60% lower in PBEsol. In every method the change of the bonds alone scatters more than that of mass. The lowest resonance is at 4.7 THz in r²SCAN, 4.7 THz in HSE06 and 4.4 THz in PBEsol.", "structure": {"host": {"cell_in_Å": {"r²SCAN": {"a": 4.765, "c": 3.207}, "HSE06": {"a": 4.756, "c": 3.194}, "PBEsol": {"a": 4.772, "c": 3.216}}, "sites_in_r²SCAN": [["Sn", "2a", 0.0, 0.0, 0.0], ["O", "4f", 0.3058, 0.3058, 0.0]], "starting_structure": "a measured one from the Crystallography Open Database"}, "the_guest's_place_in_r²SCAN_as_fractions_of_the_cell": [0.0, 0.0, 0.0], "nearby_atoms_in_r²SCAN_in_Å_from_the_guest_with_x_along_a_and_y_in_the_plane_of_a_and_b": [["Mg", 0.0, 0.0, 0.0], ["O", 1.47, 1.47, 0.0], ["O", -1.47, -1.47, 0.0], ["O", 0.94, -0.94, 1.62], ["O", -0.94, 0.94, 1.62], ["O", 0.94, -0.94, -1.62], ["O", -0.94, 0.94, -1.62], ["Sn", 0.0, 0.0, 3.13], ["Sn", 0.0, 0.0, -3.13]]}, "notes": {"on all the methods": ["These values are for this defect alone, spread at random, with no clusters or precipitates. The higher concentrations may be far more than the crystal can dissolve.", "A charged defect comes with free carriers or with other defects that balance its charge, and their own scattering is left out, as is any heat that carriers conduct. For a shallow dopant, the free carriers can scatter more than the dopant does.", "The charge's pull on the ions is included only within the supercell. In 16 tests in r²SCAN, carrying it on to 11 Å by Coulomb's law typically raised the added resistivity by about 10% (from −4 to +21%), so it's probably a little low here, unless other charges screen that pull. The rates at the lowest frequencies typically rose by half, and at most nearly threefold, while some others fell. In 56 more tests it moved the lowest resonance by over 10% in about a tenth, and at most by a factor of two.", "Spin–orbit coupling is left out.", "In r²SCAN, the added resistivity at 1e20 per cm³ changes by 1.9% without the finest mesh of wavevectors, by relaxation times, and by 7.1% if the second neighbours' own force constants come from the strain alone.", "The pure crystal's own force constants and scattering rates were calculated once beforehand, in 563 core-hours, which the runs below leave out.", "VASP prints its BRMIX warning once in a charged cell's first, rough run, since that starts from neutral atoms' density. That one is harmless."]}, "run_times": ["r²SCAN relaxation in VASP (72 atoms): 677 s on 16 vCPUs (AMD EPYC).", "r²SCAN force constants in VASP (72 atoms): 1,719 s on 16 vCPUs (AMD EPYC).", "the change in the force constants, and the supercell's stability, 4 runs: 1 to 3 s each on 4 vCPUs (AMD EPYC, Intel Xeon).", "r²SCAN relaxation in VASP (192 atoms): 2,844 s on 32 vCPUs (AMD EPYC).", "r²SCAN force constants in VASP, 3 runs (192 atoms): 2,978 to 5,749 s each on 32 vCPUs (AMD EPYC, Intel Xeon).", "the T-matrix, and the Boltzmann equation in phono3py, 3 runs: 216 to 312 s each on 16 vCPUs (AMD EPYC, Intel Xeon).", "the scattering's phase shifts, for any resonances, 3 runs: 75 to 93 s each on 16 vCPUs (AMD EPYC).", "HSE06 relaxation in VASP (72 atoms): 785 s on 32 vCPUs (AMD EPYC).", "HSE06 force constants in VASP, 3 runs (72 atoms): 1,225 to 1,426 s each on 32 vCPUs (AMD EPYC).", "PBEsol relaxation in VASP (72 atoms): 195 s on 16 vCPUs (AMD EPYC).", "PBEsol force constants in VASP (72 atoms): 861 s on 16 vCPUs (AMD EPYC)."]}